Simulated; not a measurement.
{"material": "amorphous HfZnO₃ on 4H-SiC", "family": "amorphous insulators on GaN and silicon carbide", "design": {"channel": "4H-SiC", "host": "Hf", "guest": "Zn", "share": 0.5, "nitrogen": 0}, "what": "one cell of amorphous HfZnO₃", "formula": "Hf23Zn23O69", "method": "Quenched from the melt with the learned potential PET-MAD, which also gave the vibrations, and relaxed with its cell in r²SCAN (our DFT code). The gap with vibrations is from one snapshot, so its difference from the gap at rest is noisy. A gap is at Γ. It passes over one filled level for every 20 anions, and up to as many empty ones that are spread over fewer than ten atoms. The optical permittivity is from r²SCAN in VASP.", "check_against_measurements": {"summary": "Barriers for holes were compared with 18 photoemission values from three groups, mostly of simple oxides on GaN. A change of insulator within one group's values was 0.63 eV off, against 1.03 eV for predicting no change, but among the metal oxides alone it was hardly better than predicting no change. Barriers for electrons failed the same check (1.6 eV off, no better than no change), and oxynitrides, the interface's own dipole and the other properties are unchecked.", "properties": {"barrier for holes": {"bar": "missed, with an error in a change of 0.63 eV, where 0.5 was allowed and predicting no change gives 1.03", "least_change_taken_as_resolved": "0.65 eV"}}, "failed": {"barrier for electrons": "an error in a change of 1.63 eV, against a bar of 0.50 and 1.60 for predicting no change"}}, "known_limit": "Against 12 measured cases on GaN and SiC, ten of this method's conduction edges were within about 0.8 eV, as often high as low. MgO's was about 3 eV too low, and that of an oxide of Al and Ti 1.5 eV too high. So a change in the barrier for electrons between insulators was no better than predicting none.", "caveats": ["By our own rule, a cell is partly crystallised if its cations' strongest Bragg peak is over half a perfect crystal's. Glassy ones have 0.15 to 0.4 of it, and some lie between.", "The hybrid's gaps of these glasses can miss those of real films by about 2 eV either way. Silica's is 9.9 eV against a measured 8.9 (Afanas'ev and Stesmans, 2000), and MgO's barriers on GaN are 2.3 eV for holes and 0.1 for electrons, against a measured 1.2 and 2.8 (Supardan and colleagues, 2019)."], "quench_ps": 15.0, "partly_crystallised": false, "density_g_cm3": 7.4, "optical_permittivity_zz": 3.876, "gap_ev": {"r2scan": 3.213, "hse06": 4.403, "dielectric_dependent_pbe0": 5.218, "dielectric_dependent_pbe0_with_vibrations": 5.063}, "cations": {"Hf": {"anions_around": 6.13, "median_bond_angstrom": 2.104}, "Zn": {"anions_around": 4.174, "median_bond_angstrom": 2.005}}, "largest_force_left_ev_angstrom": 0.014, "structure_from_learned_potential": {"lattice_angstrom": [[11.521, 0.0, 0.0], [0.0, 11.521, 0.0], [0.0, 0.0, 11.521]], "sites_fractional": [["O", 0.9824, 0.4756, 0.5277], ["Hf", 0.0345, 0.4218, 0.7922], ["O", 0.5947, 0.3149, 0.2021], ["O", 0.3758, 0.1504, 0.3235], ["Hf", 0.2069, 0.573, 0.0102], ["O", 0.8509, 0.628, 0.0154], ["Zn", 0.6606, 0.7021, 0.1929], ["Zn", 0.068, 0.9879, 0.3764], ["Zn", 0.6301, 0.9035, 0.4866], ["O", 0.5955, 0.01, 0.7467], ["O", 0.4212, 0.6969, 0.7102], ["Hf", 0.8185, 0.6358, 0.8432], ["O", 0.0565, 0.3721, 0.202], ["Zn", 0.6836, 0.4069, 0.7276], ["O", 0.0279, 0.1617, 0.3848], ["Zn", 0.4482, 0.006, 0.2866], ["Hf", 0.4877, 0.8698, 0.7395], ["Zn", 0.9842, 0.9099, 0.8352], ["O", 0.3742, 0.943, 0.1475], ["Zn", 0.0792, 0.8542, 0.1142], ["O", 0.8808, 0.9669, 0.3713], ["O", 0.8223, 0.6525, 0.6485], ["O", 0.2117, 0.7595, 0.5489], ["O", 0.5839, 0.3597, 0.4248], ["O", 0.8596, 0.3848, 0.7362], ["Zn", 0.8611, 0.0331, 0.5395], ["O", 0.0259, 0.999, 0.5628], ["O", 0.163, 0.5382, 0.3826], ["Zn", 0.871, 0.3511, 0.5574], ["O", 0.0218, 0.1674, 0.1161], ["O", 0.2178, 0.7823, 0.0584], ["Zn", 0.6662, 0.1963, 0.0938], ["O", 0.4769, 0.9079, 0.4198], ["O", 0.8353, 0.395, 0.1778], ["O", 0.3643, 0.5998, 0.0979], ["O", 0.7438, 0.5395, 0.4248], ["O", 0.1374, 0.5524, 0.6591], ["Hf", 0.8819, 0.7974, 0.3298], ["Zn", 0.203, 0.4585, 0.2421], ["O", 0.2103, 0.107, 0.6431], ["O", 0.8365, 0.32, 0.3927], ["Hf", 0.2945, 0.5745, 0.7381], ["Hf", 0.4729, 0.4638, 0.1517], ["O", 0.5944, 0.508, 0.6123], ["Hf", 0.3545, 0.3386, 0.9058], ["Hf", 0.3221, 0.1309, 0.4884], ["Zn", 0.9193, 0.5505, 0.4023], ["O", 0.2111, 0.2718, 0.4744], ["O", 0.4981, 0.6516, 0.4623], ["O", 0.5456, 0.1185, 0.003], ["O", 0.9802, 0.7161, 0.464], ["Hf", 0.9433, 0.5253, 0.1238], ["O", 0.6737, 0.5436, 0.8342], ["O", 0.0434, 0.815, 0.7059], ["Zn", 0.4937, 0.2573, 0.3249], ["Hf", 0.4706, 0.4814, 0.4734], ["O", 0.3078, 0.7496, 0.3306], ["O", 0.21, 0.4486, 0.8527], ["O", 0.7861, 0.1778, 0.9608], ["O", 0.3638, 0.9112, 0.632], ["Hf", 0.6839, 0.6562, 0.5421], ["Hf", 0.9385, 0.2488, 0.2602], ["O", 0.3932, 0.438, 0.3083], ["Hf", 0.1636, 0.4359, 0.5218], ["Hf", 0.7109, 0.4129, 0.3051], ["O", 0.483, 0.3736, 0.0099], ["O", 0.438, 0.8818, 0.9063], ["O", 0.6083, 0.7983, 0.6293], ["O", 0.4176, 0.4724, 0.8037], ["Zn", 0.2606, 0.1105, 0.8138], ["O", 0.9029, 0.6243, 0.2609], ["Zn", 0.7351, 0.9523, 0.8278], ["O", 0.7314, 0.7784, 0.4246], ["Zn", 0.5353, 0.5839, 0.7624], ["Hf", 0.1011, 0.2931, 0.0306], ["O", 0.6161, 0.5446, 0.2103], ["Zn", 0.8226, 0.8216, 0.0263], ["O", 0.2278, 0.2134, 0.9481], ["O", 0.4658, 0.1711, 0.5554], ["O", 0.7021, 0.052, 0.4965], ["Hf", 0.5392, 0.9544, 0.0585], ["O", 0.105, 0.6004, 0.143], ["Hf", 0.3586, 0.7726, 0.1676], ["Hf", 0.3797, 0.7853, 0.4876], ["O", 0.6014, 0.0199, 0.215], ["Hf", 0.8487, 0.2041, 0.8032], ["O", 0.4014, 0.208, 0.8056], ["Hf", 0.1736, 0.9203, 0.6295], ["O", 0.9669, 0.9234, 0.0121], ["O", 0.6746, 0.2385, 0.7419], ["O", 0.528, 0.7803, 0.1372], ["O", 0.2517, 0.4056, 0.0758], ["Zn", 0.6127, 0.1375, 0.6118], ["O", 0.9763, 0.5885, 0.7969], ["O", 0.3303, 0.4787, 0.5735], ["Zn", 0.8918, 0.0778, 0.051], ["O", 0.7844, 0.8094, 0.1881], ["O", 0.0589, 0.8418, 0.279], ["O", 0.0347, 0.4575, 0.9797], ["O", 0.9016, 0.1924, 0.6121], ["Zn", 0.7387, 0.0358, 0.3059], ["O", 0.236, 0.675, 0.866], ["O", 0.8272, 0.8039, 0.8444], ["Hf", 0.0021, 0.6684, 0.6314], ["O", 0.8762, 0.0331, 0.7814], ["O", 0.0034, 0.264, 0.875], ["Hf", 0.07, 0.1761, 0.5592], ["O", 0.8073, 0.1467, 0.1976], ["O", 0.6884, 0.9162, 0.9836], ["O", 0.0925, 0.3259, 0.6553], ["Zn", 0.1423, 0.7119, 0.3767], ["O", 0.227, 0.9812, 0.4541], ["Zn", 0.5548, 0.1551, 0.8435], ["Zn", 0.2693, 0.8412, 0.906], ["O", 0.1899, 0.9545, 0.812]]}, "structure_after_r2scan": {"lattice_angstrom": [[11.488, 0.172, -0.395], [0.172, 11.437, -0.006], [-0.395, -0.006, 11.481]], "sites_fractional": [["O", 0.9818, 0.4749, 0.5318], ["Hf", 0.0373, 0.4159, 0.7964], ["O", 0.5808, 0.3055, 0.2279], ["O", 0.3582, 0.1619, 0.3196], ["Hf", 0.2061, 0.5708, 0.0132], ["O", 0.8681, 0.6303, 0.0129], ["Zn", 0.6592, 0.6894, 0.1742], ["Zn", 0.0629, 0.9858, 0.3764], ["Zn", 0.6233, 0.9211, 0.4813], ["O", 0.5975, 0.0187, 0.7312], ["O", 0.4327, 0.7038, 0.7485], ["Hf", 0.8211, 0.6454, 0.8404], ["O", 0.0619, 0.3695, 0.2049], ["Zn", 0.6921, 0.4126, 0.7201], ["O", 0.0314, 0.1611, 0.382], ["Zn", 0.4391, 0.0258, 0.2665], ["Hf", 0.5004, 0.8736, 0.7598], ["Zn", 0.989, 0.9128, 0.8256], ["O", 0.3702, 0.943, 0.1327], ["Zn", 0.0838, 0.8451, 0.1318], ["O", 0.8793, 0.9667, 0.366], ["O", 0.8106, 0.6693, 0.6535], ["O", 0.2308, 0.754, 0.5522], ["O", 0.5894, 0.378, 0.4373], ["O", 0.8649, 0.3809, 0.7286], ["Zn", 0.8652, 0.0251, 0.5561], ["O", 0.0349, 0.9982, 0.5542], ["O", 0.1536, 0.5397, 0.3931], ["Zn", 0.8715, 0.3519, 0.5533], ["O", 0.023, 0.1672, 0.1181], ["O", 0.2136, 0.7777, 0.0609], ["Zn", 0.6348, 0.1826, 0.1237], ["O", 0.4603, 0.9521, 0.4246], ["O", 0.8337, 0.4011, 0.1829], ["O", 0.3666, 0.5991, 0.1005], ["O", 0.7449, 0.5491, 0.4227], ["O", 0.1398, 0.5575, 0.6627], ["Hf", 0.8696, 0.7987, 0.3281], ["Zn", 0.2068, 0.4586, 0.2567], ["O", 0.2234, 0.0987, 0.6394], ["O", 0.8362, 0.3149, 0.39], ["Hf", 0.3008, 0.5831, 0.7447], ["Hf", 0.4565, 0.4459, 0.157], ["O", 0.5958, 0.5251, 0.6193], ["Hf", 0.3576, 0.3331, 0.9023], ["Hf", 0.3297, 0.115, 0.485], ["Zn", 0.9224, 0.5534, 0.3994], ["O", 0.2145, 0.2684, 0.4808], ["O", 0.4925, 0.658, 0.4531], ["O", 0.5664, 0.1056, 0.9911], ["O", 0.9674, 0.7162, 0.4667], ["Hf", 0.9515, 0.5205, 0.1297], ["O", 0.6924, 0.5365, 0.8444], ["O", 0.0478, 0.8066, 0.6982], ["Zn", 0.4899, 0.2561, 0.3656], ["Hf", 0.4653, 0.4915, 0.4802], ["O", 0.3113, 0.7601, 0.3286], ["O", 0.215, 0.4528, 0.857], ["O", 0.7996, 0.1104, 0.9224], ["O", 0.3644, 0.9158, 0.6433], ["Hf", 0.6726, 0.6671, 0.5334], ["Hf", 0.9376, 0.2513, 0.2557], ["O", 0.3816, 0.4414, 0.318], ["Hf", 0.1678, 0.4343, 0.532], ["Hf", 0.7058, 0.4161, 0.3093], ["O", 0.4864, 0.3546, 0.0181], ["O", 0.3957, 0.9354, 0.8932], ["O", 0.5746, 0.8085, 0.6038], ["O", 0.424, 0.4715, 0.8129], ["Zn", 0.28, 0.0903, 0.8255], ["O", 0.9013, 0.6271, 0.255], ["Zn", 0.739, 0.9656, 0.8356], ["O", 0.7204, 0.7902, 0.4172], ["Zn", 0.5443, 0.5809, 0.7864], ["Hf", 0.1123, 0.2838, 0.0373], ["O", 0.6031, 0.5378, 0.2027], ["Zn", 0.8481, 0.81, 0.0316], ["O", 0.2375, 0.2087, 0.9513], ["O", 0.4747, 0.1902, 0.535], ["O", 0.7082, 0.0618, 0.4881], ["Hf", 0.5224, 0.945, 0.0389], ["O", 0.1126, 0.5963, 0.1507], ["Hf", 0.36, 0.7703, 0.1689], ["Hf", 0.3856, 0.8115, 0.4907], ["O", 0.5951, 0.0255, 0.208], ["Hf", 0.8587, 0.1928, 0.7853], ["O", 0.4044, 0.2057, 0.8008], ["Hf", 0.1772, 0.9135, 0.6307], ["O", 0.9764, 0.9193, 0.0199], ["O", 0.6826, 0.2431, 0.7385], ["O", 0.5253, 0.7809, 0.1249], ["O", 0.2651, 0.4024, 0.0859], ["Zn", 0.6188, 0.1402, 0.6065], ["O", 0.974, 0.5839, 0.7984], ["O", 0.3335, 0.4835, 0.5834], ["Zn", 0.8968, 0.0702, 0.0579], ["O", 0.7724, 0.81, 0.172], ["O", 0.0536, 0.8336, 0.2901], ["O", 0.0441, 0.4501, 0.9838], ["O", 0.9135, 0.1936, 0.6097], ["Zn", 0.7366, 0.0467, 0.3085], ["O", 0.2342, 0.6768, 0.8717], ["O", 0.8357, 0.8175, 0.8582], ["Hf", 0.9926, 0.662, 0.6319], ["O", 0.8735, 0.019, 0.7345], ["O", 0.0038, 0.2578, 0.879], ["Hf", 0.0804, 0.1763, 0.559], ["O", 0.8043, 0.1485, 0.1879], ["O", 0.6132, 0.8634, 0.9119], ["O", 0.1043, 0.3239, 0.6638], ["Zn", 0.1515, 0.7128, 0.3865], ["O", 0.2324, 0.9649, 0.4523], ["Zn", 0.566, 0.1599, 0.8345], ["Zn", 0.2512, 0.8443, 0.9086], ["O", 0.1647, 0.96, 0.8112]]}, "run_times": ["r²SCAN and HSE06 on the channel's crystal in our DFT code (8 atoms): 8 s on 16 vCPUs (Intel Xeon).", "melt, quench and vibrations of the glass with PET-MAD, 6 runs (115 atoms): 2,592 to 3,859 s each on 4 vCPUs (AMD EPYC).", "r²SCAN relaxation of the glass in our DFT code, 6 runs (115 atoms): 152 to 586 s each on 16 vCPUs (AMD EPYC, Intel Xeon).", "levels of the glass in our DFT code, once with HSE06 and twice with dielectric-dependent PBE0, 6 runs (115 atoms): 566 to 1,072 s each on 16 vCPUs (AMD EPYC, Intel Xeon).", "melt and quench of the insulator on the channel with PET-MAD, 10 runs (285 atoms): 854 to 1,776 s each on 16 vCPUs (AMD EPYC, Intel Xeon).", "r²SCAN relaxation of the stack in our DFT code, 10 runs (381 atoms): 291 to 664 s each on 16 vCPUs (Intel Xeon)."]}